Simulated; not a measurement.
{"formula": "Mn2IBrCl2", "space_group": "R3m", "property": "refractive index and optical absorption", "method": {"name": "r²SCAN+U+rVV10 by independent particles, moved to HSE06's gap, without excitons, local fields, phonons or spin–orbit coupling", "program": "dft", "known_error": "We have no test on magnets, and in our tests on 54 other crystals with direct gaps over 1.2 eV, it missed the refractive index measured below the gap by 3% on average."}, "notes": ["In a magnet one shift for all transitions is crude, and those within an ion's own shell, which colour many such crystals, are missing. Local fields would lower the index and the absorption most for light polarised perpendicular to its layers. In our tests on four layered semiconductors, that index less the one within the layers was 0.2 to 0.6 too high, so a large birefringence may be half the real one, and a small one many times too small or of the wrong sign. If p, d or f levels of I form a band edge, spin–orbit coupling mixes them, which can brighten a weak or forbidden transition, though not one that parity forbids, and can shrink the spread between polarisations.", "Spin–orbit coupling, which is left out, narrows the band gap by an estimated 0.35 eV, and may move the onsets by as much. A solar cell's efficiency could be far from this one.", "The onsets share the error of HSE06's gap. We have no test on such magnets, and in our tests on 44 magnetic insulators of 3d metals HSE06 missed the measured gap by 0.7 eV on average.", "Coordinates of k are in the reciprocal axes of the conventional cell.", "The remaining notes are on the crystal's structure and ground state.", "In our tests on five chlorides and bromides, the gap in r²SCAN with a U was up to 1.5 eV too narrow.", "With spin–orbit coupling a gap in r²SCAN+U+rVV10 is usually too narrow, so it needn't be nearer the real one than the gap without.", "r²SCAN+U+rVV10 can choose the wrong magnetic order, or give one to a crystal that really has none."], "structure": {"cell": {"a": 3.87, "c": 36.852}, "sites": [["Mn", "3a", 0, 0, 0], ["Mn", "3a", 0, 0, 0.4935], ["I", "3a", 0, 0, 0.2087], ["Br", "3a", 0, 0, 0.3745], ["Cl", "3a", 0, 0, 0.6312], ["Cl", "3a", 0, 0, 0.7915]], "relaxed_in": "r²SCAN+U+rVV10 (U = 1.7 eV on Mn)", "starting_structure": "a calculated one, made by putting other elements into a structure from the Materials Project or the Crystallography Open Database and relaxing it with the learned potential PET-OMat"}, "values": {"refractive_index_at_long_wavelengths": 1.96, "electronic_permittivity": 3.86, "refractive_index_at_589_nm": 2.02, "refractive_index_at_589_nm_by_polarisation": {"across c": 2.04, "along c": 1.97}, "birefringence_at_long_wavelengths": 0.062, "birefringence_at_589_nm": 0.072, "abbe_number": 27, "onset_of_direct_absorption_at_1_per_μm_eV": 4.2, "onset_above_band_gap_eV": 1.22, "onset_of_direct_absorption_at_10_per_μm_eV": 4.62, "direct_absorption_at_589_nm_per_μm": 0, "efficiency_of_an_ideal_solar_cell_0.5_μm_thick_by_direct_absorption_percent": 0.1}, "ground_state": {"method": "r²SCAN+U+rVV10", "program": "dft", "energy_above_hull_meV_per_atom": 35, "magnetic_order": "ferrimagnetic"}, "notes_on_the_results": {"notes": ["Every transition is moved up by 0.68 eV, which makes the least direct gap 3.49 eV, as in HSE06. The band gap in HSE06 is 2.98 eV, and without phonons nothing is absorbed between the two.", "The transition across r²SCAN+U+rVV10's least direct gap, at the zone-boundary point k = (0, 0, 1.5), is forbidden or nearly so: its Kane energy 2|p|²/m is under 0.01 eV. The first transition at that point whose mean Kane energy is 1 eV or more lies 0.73 eV higher.", "Direct absorption that is under 1 per μm, but can still matter in a thick piece, begins at the least direct gap of 3.49 eV.", "Some polarisation reaches 1 per μm at 4.19 eV, and at 4.45 eV all of them do, a spread of 0.26 eV. By axis, it is first reached at 4.19 eV across c and 4.45 eV along c.", "Up to 10 eV, the mean ε₂, smoothed by 0.1 eV, has peaks of 6.6 at 8.2 eV and 5.1 at 9.5 eV.", "Sunlight (AM1.5G) offers 2.0 mA/cm² above the band gap of 2.98 eV, of which a film 500 nm thick on a mirror, with no reflection at its front, absorbs 0.0 by direct transitions. With only the radiative loss of a perfect absorber with that gap, a film's efficiency would be 0.1%. With so indirect a gap a real film also absorbs with a phonon's help, as silicon does, and could be far more efficient.", "The remaining notes are on the crystal's structure and ground state.", "Its opposed Mn moments are equal, as in an antiferromagnet, and it counts as ferrimagnetic only because no symmetry relates their sites."]}, "run_times": {"this_property": ["HSE06 single point with band energies (6 atoms, 64 k-points, bands at 2 k-points, spin-polarised): 17 s on 16 vCPUs (AMD EPYC).", "r²SCAN+U+rVV10 single point with independent-particle optics (6 atoms, 338 k-points, 169-point k-mesh for the optics, 74 bands, k·p interpolation between the k-points, spin-polarised): 1.8 min on 4 vCPUs (Intel Xeon).", "r²SCAN+U+rVV10 single point with independent-particle optics (6 atoms, 338 k-points, 1 k-point for the optics, 24 empty bands, spin-polarised): 3.2 min on 4 vCPUs (Intel Xeon).", "Together these used 24 vCPU-minutes."]}}